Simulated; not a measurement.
{"formula": "GaAl3As4", "space_group": "P-43m", "property": "point defect", "of": {"defect": "Si on Al's site"}, "method": {"name": "r²SCAN supercell at one k-point, searched from several starting structures in PBEsol, corrected for its size, and set against HSE06's band edges", "program": "VASP 6.6.1, with our DFT code for the band edges and the permittivity, and pydefect 0.10.1 for the correction", "known_error": "Twenty donors' levels were 0.15 eV from measured ones on average, but the seven deeper than 0.1 eV were 0.4 off and the worst 1.4; formation energies were 0.5 eV off for Schottky and Frenkel pairs, nearly all in halides, and a like calculation of neutral oxygen vacancies was 0.8 eV off."}, "notes": ["Charges from +1 to −1 were calculated, in a supercell of 48 atoms whose images lie 9.8 Å apart. There, at one mean-value k-point, away from Γ, VASP relaxed nine defect structures with PBEsol, and then, with r²SCAN, the best at each charge that the defect held. A relaxation stops, often at its first step in the second functional, once it is predicted to gain under 4 meV more in the first or 8 meV in the second, and that gain is counted. One that runs out of steps may have up to 50 meV left. The size correction (after Kumagai and Oba) uses a static permittivity of 11.0.", "A DX centre isn't ruled out, since the search has missed that deep state of charge −1 in other such donors. Only the nearest neighbours are listed, so longer bonds may be left out.", "The remaining notes are on the crystal's structure and ground state.", "The gap in r²SCAN is typically 20 to 30% too narrow, by our tests."], "structure": {"cell": {"a": 5.677}, "sites": [["Ga", "1a", 0, 0, 0], ["Al", "3c", 0, 0.5, 0.5], ["As", "4e", 0.2504, 0.2504, 0.2504]], "relaxed_in": "r²SCAN", "starting_structure": "an ordered model of a disordered alloy, made by putting other elements into a structure from the Materials Project or the Crystallography Open Database and relaxing it with the learned potential PET-OMat"}, "values": {"host_band_gap_eV": 1.9, "stable_charges": [1, 0], "transition_levels": [{"charges": "+1/0", "above_valence_band_eV": 1.88, "below_conduction_band_eV": 0.02, "kind": "shallow donor"}], "formation_energy_with_fermi_level_at_valence_band_top_eV": {"+1": -0.68, "0": 1.21, "-1": 3.54}, "formation_energy_with_fermi_level_in_mid_gap_eV": 0.27, "growth_for_these_energies": {"favours_the_defect": "most", "chemical_potentials_from_elements_at_0_K_eV": {"Si": 0.0, "Al": -1.0}, "in_equilibrium_with": ["solid GaAs from the Materials Project", "solid SiAs (structure by analogy)"]}}, "ground_state": {"method": "r²SCAN", "program": "our DFT code", "energy_above_hull_meV_per_atom": 3, "magnetic_order": "none"}, "notes_on_the_results": {"notes": ["Aligned by the mean electrostatic potential, HSE06's valence-band top lies 0.21 eV below r²SCAN's, and its conduction-band bottom 0.18 eV above r²SCAN's, whose gap is 1.51 eV with the supercell's settings. Unless it is said below, a deep level stays put while those edges move, so its depth changes by that edge's shift.", "The level (+1/0) is shallow: no deeper state of its electron was found by a search that began in PBEsol, and a hydrogen-like model with a calculated band mass of 0.17 free-electron masses binds it by roughly 0.019 eV. No negative state was found to be stable in the gap (though the crossing (+1/−1) lies only 0.21 eV inside the conduction band).", "At a charge of +1, it has 4 As at 2.40 Å, where Al had 4 As at 2.46 Å.", "At a charge of −1 it or the atoms near it can rearrange, but the best such structure that was found misses being stable by 0.44 eV where it comes nearest: it has 3 As at 2.41 Å and 2 Al at 2.87 to 2.92 Å, where Al had 4 As at 2.46 Å, and lies 1.4 Å off the site.", "These energies put the crystal 3 meV per atom above its competing phases of other formulas, which is within the functional's error, so it is taken as level with them, which narrows the chemical potentials' range or fixes them.", "With the Fermi level less than 0.68 eV above the valence-band top its energy is below zero, so it would form until it had pushed the Fermi level back."]}, "run_times": {"this_property": ["Our DFT code, r²SCAN single point (8 atoms, 54 k-points): 6 s on 4 vCPUs (AMD EPYC).", "Our DFT code, HSE06 single point with band energies (8 atoms, 54 k-points, bands at 1 k-point): 14 s on 16 vCPUs (AMD EPYC).", "Our DFT code, r²SCAN single point with band energies (8 atoms, 5×5×5 k-mesh, bands at 4 k-points): 4 s on 4 vCPUs (AMD EPYC).", "Our DFT code, r²SCAN DFPT Γ-point phonons, permittivity and Born charges with their ground state (8 atoms, 5×5×5 k-mesh, 5×5×5 k-mesh for the density and further k-points of its own for the field's response): 24 s on 16 vCPUs (AMD EPYC).", "pydefect, finite-size charge corrections, 8 runs: 2 to 3 s each on 4 vCPUs (AMD EPYC), summing to 17 s.", "Its runs, timed or not, include those on the perfect crystal, and any on an element, but not those behind its hull of competing phases."]}}